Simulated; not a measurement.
{"formula": "MgHgSn2As4", "space_group": "I-4", "property": "Seebeck coefficient against doping and temperature", "of": {"carriers": "electrons"}, "method": {"name": "Boltzmann equation at a constant relaxation time, on HSE06's bands with spin–orbit coupling, as our own script fitted them to its levels and r²SCAN's", "program": "The DFT code and BoltzTraP2 26.3.1", "known_error": "In our tests on five undoped semimetals at 300 K, it had the wrong sign in two, and missed the measured coefficients by 8 to 79 μV/K, while it gave another, Fe₂VAl, a false gap of about 1 eV. In later tests with the DFT code on ScAs and WSi₂, whose bands overlap by over 1 eV, it had the right signs, and missed their small coefficients by up to 7 μV/K. In our tests on 16 doped crystals with gaps under 1 eV in r²SCAN, it missed 66 measured coefficients by 20 μV/K in the median, and nine in ten by under 70."}, "notes": ["BoltzTraP2 interpolated the bands from 192 k-points that symmetry leaves distinct, and misses further points near the edges by about 1 meV.", "Each mass is that of one parabolic band with as many electrons and the same conductivity or Seebeck coefficient. Those are of the electrons alone, and count the undoped crystal's own among them.", "The values without an axis are for grains of all orientations side by side.", "While one sign of carrier conducts, the coefficient depends on how the relaxation time changes with energy, and not on its length. The second set of values has scattering in proportion to the density of states, which in doped crystals missed measurements by more, nearly always falling short, and sometimes had the wrong sign.", "Doping only moves the Fermi level in the static crystal's bands, which is crude at 10²¹ per cm³. Phonon drag and polarons are left out, and whether the crystal can be so doped or so heated isn't calculated.", "The remaining notes are on the crystal's structure and ground state.", "The ground state's two gaps alone don't show whether spin–orbit coupling has inverted the bands."], "caution": "Some of these results are doubtful; see the notes after them.", "values": {"net_doping_per_cm3": [1e+18, 1e+19, 1e+20, 1e+21], "seebeck_coefficient_microvolt_per_K": {"300 K": [-114, -38, null, null], "600 K": [-194, -76, null, null], "900 K": [-199, -112, null, null]}, "seebeck_coefficient_with_scattering_by_density_of_states_microvolt_per_K": {"300 K": [-61, -4, null, null], "600 K": [-124, -15, null, null], "900 K": [-149, -34, null, null]}, "seebeck_coefficient_by_axis_microvolt_per_K": {"a": {"300 K": [-114, -38, null, null], "600 K": [-195, -76, null, null], "900 K": [-201, -113, null, null]}, "c": {"300 K": [-112, -37, null, null], "600 K": [-193, -74, null, null], "900 K": [-195, -110, null, null]}}, "conductivity_over_relaxation_time_1e18_per_ohm_m_s": {"300 K": [0.55, 3.4, null, null], "600 K": [0.48, 3.2, null, null], "900 K": [0.58, 3.0, null, null]}, "conductivity_over_relaxation_time_by_axis_1e18_per_ohm_m_s": {"a": {"300 K": [0.56, 3.5, null, null], "600 K": [0.49, 3.3, null, null], "900 K": [0.59, 3.1, null, null]}, "c": {"300 K": [0.52, 3.2, null, null], "600 K": [0.45, 3.0, null, null], "900 K": [0.55, 2.8, null, null]}}, "undoped_seebeck_coefficient_microvolt_per_K": {"300 K": -560, "600 K": -271, "900 K": -175}, "undoped_seebeck_coefficient_with_scattering_by_density_of_states_microvolt_per_K": {"300 K": -654, "600 K": -304, "900 K": -192}, "undoped_seebeck_coefficient_by_axis_microvolt_per_K": {"a": {"300 K": -565, "600 K": -274, "900 K": -178}, "c": {"300 K": -548, "600 K": -264, "900 K": -167}}, "undoped_conductivity_over_relaxation_time_1e18_per_ohm_m_s": {"300 K": 0.00037, "600 K": 0.056, "900 K": 0.36}, "undoped_conductivity_over_relaxation_time_by_axis_1e18_per_ohm_m_s": {"a": {"300 K": 0.00038, "600 K": 0.057, "900 K": 0.37}, "c": {"300 K": 0.00036, "600 K": 0.054, "900 K": 0.34}}, "undoped_carriers_of_each_sign_per_cm3": {"300 K": 530000000000000.0, "600 K": 9.9e+16, "900 K": 7.9e+17}, "fermi_level_above_the_conduction_band_bottom_eV": {"300 K": [0.08, 0.29, null, null], "600 K": [0.04, 0.27, null, null], "900 K": [0.02, 0.25, null, null]}, "conductivity_mass_in_electron_masses": {"300 K": [0.052, 0.084, null, null], "600 K": [0.06, 0.087, null, null], "900 K": [0.071, 0.094, null, null]}, "seebeck_mass_in_electron_masses": {"300 K": [0.042, 0.059, null, null], "600 K": [0.046, 0.061, null, null], "900 K": [0.052, 0.064, null, null]}, "highest_power_factor_over_relaxation_time_1e10_W_per_m_K2_s": {"300 K": 0.71, "600 K": 2.0, "900 K": 3.8}, "doping_at_that_power_factor_per_cm3": {"300 K": 7e+17, "600 K": 3e+18, "900 K": 4e+19}, "seebeck_coefficient_at_that_power_factor_microvolt_per_K": {"300 K": -133, "600 K": -128, "900 K": -69}, "with_a_coefficient_of_at_least_100_microvolt_per_K": {"highest_power_factor_over_relaxation_time_1e10_W_per_m_K2_s": {"900 K": 3.8}, "doping_at_that_power_factor_per_cm3": {"900 K": 1e+19}, "seebeck_coefficient_at_that_power_factor_microvolt_per_K": {"900 K": -109}}, "gap_of_these_bands_eV": 0.41}, "structure": {"cell": {"a": 6.095, "c": 11.921}, "sites": [["Mg", "2a", 0, 0, 0], ["Hg", "2c", 0, 0.5, 0.25], ["Sn", "2b", 0, 0, 0.5], ["Sn", "2d", 0, 0.5, 0.75], ["As", "8g", 0.2467, 0.2518, 0.8766]], "relaxed_in": "r²SCAN+rVV10", "starting_structure": "a calculated one from the Open Quantum Materials Database"}, "ground_state": {"method": "r²SCAN+rVV10", "program": "dft", "energy_above_hull_meV_per_atom": 13, "magnetic_order": "none"}, "notes_on_the_results": {"notes": ["The bands are r²SCAN's, corrected by a fit to HSE06's own levels at 37 k-points. Near the edges the fit misses a point that is left out of it by about 3 meV, on average.", "The bands have a gap of 0.41 eV, against a gap of 0.10 eV in r²SCAN with spin–orbit coupling. HSE06 was made self-consistent on a thin k-mesh, which can widen a narrow gap by about 0.05 eV.", "Within 0.3 eV of their bottom, the conduction bands have minima at Γ (one valley).", "The undoped crystal's own electrons and holes change the coefficient by 10 μV/K or more up to 10¹⁸ per cm³ at 900 K, and the second set's often at heavier doping and lower temperature too. Those values hang on the gap, and on giving electrons and holes the same relaxation time.", "The undoped values hang on the gap, and the coefficient above all on the assumption that electrons and holes have the same relaxation time. At 300 and 600 K they hold only for a perfect crystal, since a real one's defects can outnumber so few carriers.", "A null Seebeck coefficient at one doping is where the Fermi level would lie over 0.5 eV beyond the gap, which wasn't calculated.", "The highest power factor is sought among the dopings of 10¹⁷ to 10²¹ per cm³ that give the coefficient the carriers' own sign, and leave the Fermi level within 0.5 eV of the gap. At 900 K it is still rising at one of those limits. At 900 K its coefficient is under 100 μV/K in size, so the carriers' own conduction of heat would leave a poor thermoelectric.", "The remaining notes are on the crystal's structure and ground state.", "In r²SCAN+rVV10, a gap as narrow as this crystal's is often half the real one, or less."]}, "run_times": {"this_property": ["r²SCAN single point, 2 runs (8 atoms): 10 s (4×4×4 k-mesh) and 21 s (200 k-points) on 4 vCPUs (Intel Xeon Platinum 8259CL).", "r²SCAN single point with band energies, 3 runs (8 atoms, 5×5×5 k-mesh): from 15 s (bands at 3 k-points) to 30 s (bands at 97 k-points) on 4 vCPUs (Intel Xeon), summing to 62 s.", "r²SCAN+SOC single point with band energies, 7 runs (8 atoms, 75 k-points): from 11 s (bands at 5 k-points) to 52 s (bands at 89 k-points) on 16 vCPUs (AMD EPYC), summing to 2.7 min.", "Gaussian-process model of a hybrid's correction to the bands, 3 runs: 1 s each on 4 vCPUs (Intel Xeon), summing to 3 s.", "HSE06+SOC single point with band energies, 2 runs (8 atoms, 16 k-points, light settings): 4.0 min (bands at 14 k-points) and 4.5 min (bands at 18 k-points) on 16 vCPUs (AMD EPYC).", "BoltzTraP2, band interpolation and Boltzmann transport (8 atoms, 8 bands, 192 irreducible k-points): 11 s on 4 vCPUs (Intel Xeon).", "BoltzTraP2, band interpolation and search for valleys (8 atoms, 8 bands, 192 irreducible k-points): 11 s on 4 vCPUs (Intel Xeon).", "Together these used 3.1 vCPU-hours."]}}